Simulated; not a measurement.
{"formula": "YCo", "space_group": "R-3m", "property": "electric field gradients and quadrupole couplings", "method": {"name": "r²SCAN+rVV10", "program": "dft", "known_error": "In our tests on 74 crystals, none a known magnet or with a U, 83 quadrupole couplings lay typically 10% from the measured ones, but small ones can be far off, and in four salts with nearly degenerate d orbitals Fe's Mössbauer splittings were mostly 1.6 to 3 times too large."}, "notes": ["The gradients are for atoms at rest. Vzz is the tensor's principal value of largest size. A coupling is the size of eQVzz/h, for the isotope's tabulated quadrupole moment Q (Stone, IAEA, INDC(NDS)-0833, 2021).", "The gradients are those of the magnetic state, whose order, uneven filling of the orbitals or slight distortion can give a site a gradient or an asymmetry that the structure's symmetry forbids. Where it makes a site's atoms differ, the largest is given. An NQR line leaves out the hyperfine field of that order, which would split it.", "The remaining notes are on the crystal's structure and ground state.", "r²SCAN+rVV10 can give a metal moments that are too large, or that the real one lacks, and can choose the wrong order."], "caution": "Some of these results are doubtful; see the notes after them.", "structure": {"cell": {"a": 3.89, "c": 20.66}, "sites": [["Y", "6c", 0, 0, 0.091], ["Co", "6c", 0, 0, 0.3309]], "relaxed_in": "r²SCAN+rVV10", "starting_structure": "a calculated one from the Open Quantum Materials Database"}, "values": {"sites": {"Y": {"Vzz_1e21_V_per_m2": -0.41, "asymmetry": 0.0}, "Co": {"Vzz_1e21_V_per_m2": 4.37, "asymmetry": 0.0, "Vzz_axis": "along c", "isotope": "59Co", "quadrupole_coupling_size_MHz": 44.4, "highest_NQR_line_MHz": 9.5}}}, "ground_state": {"method": "r²SCAN+rVV10", "program": "dft", "energy_above_hull_meV_per_atom": 0, "magnetic_order": "antiferromagnetic"}, "notes_on_the_results": {"notes": ["By Löwdin's projections, Co's d orbitals hold 7.83 electrons, and dxy + dx²−y² − (dxz + dyz)/2 − dz² is +0.02, with z along the axis of Vzz. These counts move charge from anions to cations, so they compare only between sites with like neighbours, and to about 0.03 electron. A positive imbalance makes Vzz more positive, but uneven p orbitals, which aren't counted, often outweigh it.", "At Y, a coarser mesh of k-points may change the gradient by up to a quarter, or by 0.04 × 10²¹ V/m² where it is small."]}, "run_times": {"this_property": ["r²SCAN+rVV10 single point with electric field gradients, 2 runs (8 atoms, spin-polarised): 27 s (1,024 k-points) and 52 s (2,312 k-points) on 16 vCPUs (AMD EPYC).", "r²SCAN+rVV10 single point (8 atoms, 675 k-points, spin-polarised): 19 s on 16 vCPUs (AMD EPYC).", "Together these used 26 vCPU-minutes."]}}